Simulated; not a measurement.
{"fragment": "SiH3", "formula": "SiH3", "covered_by": "O*, 18 in the cell, or 14.5 a nm²", "face": "tetragonal WSi₂(112)", "about": "Part of a network of reactions for the thermal atomic layer deposition of WSi2 on itself. The slab was cut from the crystal at rev-vdW-DF2's lattice (a = 3.226, c = 7.858 Å), and is 8.4 Å thick, with its lowest 57% of atoms held and Si outermost. In rev-vdW-DF2 it had the lowest surface energy of 19 endings of 9 low-index faces that aren't polar, each in its smallest cell, at chemical potentials midway between those of the film's equilibria with its two neighbouring solids. In rev-vdW-DF2's tests of this slab with Cl, CO and an adatom, a finer k-mesh than the energies' moved an energy of adsorption by up to 0.005 eV (0.3%), a wider cell (where the site was the same) by 0.04 eV (2.4%), and more held layers by 0.09 eV (5.5%), where the percentages are of those energies' mean size. Its outer atoms shift off their symmetric places, in patterns that lie within 0.02 eV a cell of one another. The film is taken to be this form of the crystal, though it may grow in another, or be amorphous.", "method": "Plane-wave PAW DFT in our DFT code. rev-vdW-DF2 made the structures and vibrations, from starts that learned potentials proposed, and r²SCAN+rVV10, optB88-vdW and RPBE are single points on those structures. optB88-vdW is close kin to rev-vdW-DF2, so their agreement shows little. RPBE has no dispersion, so it binds large fragments too weakly, to the slab and to each other. A star marks what is adsorbed. Energies are electronic, with no zero-point energy unless they say so. PET-MAD ran with D3 dispersion. The slab is W24Si60, with its lowest 48 atoms held, in a cell of 1.24 nm² by 25 Å, with a dipole correction. Its k-mesh is 2×2 shifted for structures and 3×3 for energies, which are extrapolated from a Gaussian smearing of 0.2 eV. Each energy had a search for lower electronic states. rev-vdW-DF2's also tested for a magnet, and the other methods have spin only where it found one. In a bond or a structure the slab's atoms are marked (s) and the layer's (l), and z is from the slab's highest atom under the layer alone. Atoms count as bonded within 1.22 times the sum of their covalent radii plus 0.1 Å, and hollows of different stacking aren't told apart. Wavenumbers are with the slab held still, so by the reduced mass the stretch of a bond to one of its atoms is too low, by up to about half where that atom is much the lighter. The layer is held still too, so the stretch of a heavy atom's bond to one of its light atoms can be several times too low. The layer's copies are spectators, and whatever the equation names is added to them. Every structure has that same count, which stay whole on the slab but are arranged anew, and its energy is taken against the layer alone, as its own search arranged it, which needn't be the lowest way. What is added can squeeze the spectators into the rest of a small cell, which can cost more than on a wide face at this coverage. Only a metal atom that is added, bare or in a complex, may bond to spectators, and not if one of its ligands is their like. Any other bond to one counts as another species, and so as another step. Whether such a layer would form, or last at a process's temperature, isn't tested here.", "the_layer_alone_in_rev-vdW-DF2": {"copies_by_their_bonds": {"O to 2 Si": 12, "O to 1 Si and 1 W": 3, "O to 2 Si and 1 W": 3}, "copies_under_a_slab_atom": 3, "it_rebuilds_the_face": "It moves atoms of the slab by up to about 1.5 Å."}, "known_errors": ["Against 9 binding energies of H, O and small molecules on Ru, Rh and Ir, derived from measurements, the mean absolute error was 0.33 eV (29% of the mean size) in rev-vdW-DF2, 0.49 (43%) in r²SCAN+rVV10, 0.33 (29%) in optB88-vdW and 0.29 (25%) in RPBE. In rev-vdW-DF2, all of them were too strong. RPBE's error is mostly that of NH₃ and two alkanes, which it binds too weakly or not at all. In rev-vdW-DF2, 7 differences between them of over 0.2 eV (0.61 on average) were 25% off, and 100% had the right sign. So rev-vdW-DF2 missed our pass mark (0.2 eV and 25%, with differences under 50% off and 85% right in sign). Trends between faces are barely tested. No measured case had a halogen, a precursor or a large ligand, or was on Mo or a compound.", "That check is of clean faces. Among spectators only two values were checked, water's binding among O on Ru and CO's barrier to burning among O on Rh (with 0.44 of a layer, against the measured 0.5), and the mean absolute error was 0.18 eV (20% of the mean size) in rev-vdW-DF2, 0.33 (37%) in r²SCAN+rVV10, 0.18 (21%) in optB88-vdW and 0.27 (30%) in RPBE. These are too few for a pass.", "A lower arrangement may exist. A fragment that is no step's reactant has seldom had such a start.", "Of 161 random states and tops on covered faces, a search twice as long from another seed found one lower by over 0.1 eV for 29 (18%), by 1.12 eV at most, and only a higher one for 25. It found one for 1 of the 2 that had none.", "In 14 random cases with no spin in the narrower cells, VASP's r²SCAN+rVV10 gave the saddles' heights over their two ends within 0.008 eV of this program's on average (1.0% of their mean size), and 0.04 eV at worst."], "search": "The learned potential PET-MAD relaxed 124 starts, and then 64 changes to the lowest. Some were set aside, as it bonded to a spectator (43 starts); one of the slab's atoms left its site (18 starts); two spectators came within bonding distance (3 starts); it broke up (1 start). Another learned potential relaxed the lowest again. DFT relaxed 4 of the proposed structures.", "reaction": "SiH4(g) → SiH3* + 0.5 H2(g)", "its_energy_eV": {"covered": {"rev-vdW-DF2": 0.04, "r²SCAN+rVV10": -0.02, "optB88-vdW": 0.07, "RPBE": 0.65, "range": "0.67 eV, 344% of their mean size (0.09 eV without RPBE)", "signs": "too near zero to tell"}, "clean": {"rev-vdW-DF2": -0.83, "r²SCAN+rVV10": -0.9, "optB88-vdW": -0.84, "RPBE": -0.55}}, "rise_from_the_clean_face_eV": {"rev-vdW-DF2": 0.87, "r²SCAN+rVV10": 0.88, "optB88-vdW": 0.92, "RPBE": 1.2, "range": "0.33 eV, 34% of their mean size (0.05 eV without RPBE)", "signs": "agree"}, "in_rev-vdW-DF2": {"bonded": "Si to 1 Si", "bonded_on_the_clean_face": "Si to 1 Si", "bonds_to_the_slab_Å": {"Si1–Si(s)": [2.37]}, "own_bonds_Å": {"Si1–H2": 1.5, "Si1–H3": 1.49, "Si1–H4": 1.49}, "bader_charge_e": 0.11, "bader_charges_e": {"Si1": 2.03, "H2": -0.64, "H3": -0.64, "H4": -0.64}, "work_function_eV": {"the_layer_alone": 6.02, "with_it": 5.92}, "wavenumbers_cm-1": "96 112 248 283 484 499 836 903 916 2120 2159 2173", "to_the_nearest_spectators_Å": ["Si1–O(l) 2.98", "H4–O(l) 3.07", "Si1–O(l) 3.12"], "structure_Å": "Si1 0.00 0.00 2.26; H2 0.28 1.27 3.00; H3 0.66 -1.13 2.98; H4 -1.48 -0.20 2.22; Si(s) 1.00 0.36 0.14; O(l) -0.68 -2.41 0.65; O(l) -3.11 -1.45 -0.05; O(l) 2.54 0.86 0.67"}, "doubts": ["Some of these results are doubtful; see the notes after them."], "notes_on_the_results": {"doubts": ["SiH3*, with the layer, moves an atom of the slab by about 1.66 Å, so it doesn't simply lie on the face as that was cut.", "In rev-vdW-DF2 2 of 3 starts of SiH3* on the clean face didn't stay as they were. The lowest of those became SiH2* + H*, 0.44 eV below the given state, which may be short-lived."]}, "run_times": ["a search for a fragment's layers with the learned potential PET-MAD (113 atoms): 4,256 s on 16 vCPUs (AMD EPYC).", "anneals by molecular dynamics, and relaxations with a learned potential, and not DFT (102 atoms): 132 s on one shared H100.", "relaxations with a learned potential, and not DFT, 2 runs (102 to 106 atoms): 1 to 3 s each on one shared H100.", "rev-vdW-DF2 relaxation of a slab in our DFT code, 8 runs (102 to 106 atoms): 67 to 252 s each on 16 vCPUs (AMD EPYC, Intel Xeon).", "rev-vdW-DF2 single point on a slab in our DFT code, with a search for lower electronic states, 3 runs (102 to 106 atoms): 31 to 380 s each on 16 vCPUs (AMD EPYC, Intel Xeon).", "a search for a fragment's poses with the learned potential PET-MAD (88 atoms): 167 s on 16 vCPUs (AMD EPYC).", "a search for a fragment's poses among spectators with the learned potential PET-MAD (106 atoms): 954 s on 16 vCPUs (Intel Xeon).", "r²SCAN+rVV10 single point on a slab in our DFT code, with a search for lower electronic states, 2 runs (102 to 106 atoms): 143 to 182 s each on 16 vCPUs (AMD EPYC).", "optB88-vdW single point on a slab in our DFT code, with a search for lower electronic states, 2 runs (102 to 106 atoms): 57 to 74 s each on 16 vCPUs (AMD EPYC, Intel Xeon).", "RPBE single point on a slab in our DFT code, with a search for lower electronic states, 2 runs (102 to 106 atoms): 40 to 41 s each on 16 vCPUs (AMD EPYC).", "rev-vdW-DF2 force constants of an adsorbate by finite differences in our DFT code (106 atoms): 250 s on 16 vCPUs (AMD EPYC)."]}